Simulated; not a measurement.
{"formula": "RbPdU2S4", "space_group": "Cmcm", "property": "magnetic ground state among collinear orders", "method": {"name": "r²SCAN", "program": "dft", "known_error": "On compounds of Ce, Yb and the actinides in our tests, it told rightly whether a magnet has a net moment or is an antiferromagnet in 29 of 41, and gave moments to 30 of 43 that have no magnetic order. Its competing phases and elements may have used any of our builds. Put on one zero, their energies agreed within 0.13 meV per atom in nine of ten, but about one magnetic run in fifty ended in another state."}, "notes": ["The moments are spins alone, and a site's is that within a sphere whose radius is about 0.4 of its atom's shortest bond.", "A label such as S1 counts that element's sites, in the structure's order.", "The values with spin–orbit coupling rest on a further run, with no atom moved and the spins started along c. All the others leave it out. A small change in an actinide's spin doesn't show that the coupling matters little.", "The polarisation is averaged over about 0.1 eV.", "A partly filled 5f shell has several states in r²SCAN, and a calculation can end in one that is up to 0.1 eV per atom above the lowest, with another gap and another ranking of the magnetic orders. In our tests, r²SCAN's volumes for metals with moments on uranium ran from 4% too small to 7% too large.", "The moments on uranium are the spins alone, without the orbital moment, which opposes the spin and is usually as large or larger. The real moments on uranium, and their order, may be quite different, and in many such metals they vanish.", "r²SCAN can give a metal moments that are too large, or that the real one lacks, and can choose the wrong order."], "caution": "Some of these results are doubtful; see the notes after them.", "structure": {"cell": {"a": 4.062, "b": 13.828, "c": 13.947}, "sites": [["Rb", "4c", 0, 0.1109, 0.25], ["Pd", "4c", 0, 0.8375, 0.25], ["U", "8f", 0, 0.3664, 0.0665], ["S", "4a", 0, 0, 0], ["S", "4c", 0, 0.4335, 0.25], ["S", "8f", 0, 0.2628, 0.6047]], "relaxed_in": "r²SCAN", "starting_structure": "a calculated one from the Alexandria database"}, "values": {"magnetic_order": "ferromagnetic", "kind_of_order_is_decided_in_this_method": true, "net_moment_μB_per_formula_unit": 5.0, "magnetisation_T": 0.3, "site_moments_μB": {"Pd": -0.11, "U": 2.28, "S1": -0.06, "S2": -0.08, "S3": -0.05}, "spin_polarisation_at_fermi_level_percent": 100, "whole_band_gap_of_the_insulating_spin_eV": 0.82, "with_spin_orbit": {"sizes_of_spin_moments_μB": {"U": 2.14}, "net_spin_moment_μB_per_formula_unit": 4.77}, "without_it_on_the_same_k_points": {"sizes_of_spin_moments_μB": {"U": 2.28}, "net_spin_moment_μB_per_formula_unit": 5.0}, "list_of_orders": [{"order": "parallel spins", "energy_meV_per_magnetic_atom": 0}, {"order": "spins opposed in all of the U–U pairs at 4.06 Å, none at 4.13 Å, none at 5.12 Å and all at 5.80 Å", "energy_meV_per_magnetic_atom": 16.2}, {"order": "spins opposed in all of the U–U pairs at 4.06 Å, all at 4.13 Å, none at 5.12 Å and none at 5.80 Å", "energy_meV_per_magnetic_atom": 20}, {"order": "spins opposed in all of the U–U pairs at 4.06 Å, none at 4.13 Å, all at 5.12 Å and all at 5.80 Å", "energy_meV_per_magnetic_atom": 22}]}, "ground_state": {"method": "r²SCAN", "program": "dft", "energy_above_hull_meV_per_atom": 12}, "notes_on_the_results": {"notes": ["By their coarse meshes of k-points, the list's energies can be several meV off.", "The pairs that S bridges at over 140° are U–S–U at 5.12 Å (140°) and 5.80 Å (180°).", "This is the lowest state found from 14 collinear starts. The list's distances and energies, per U, are from rougher runs with fewer k-points, on the structure relaxed from parallel spins. With the two compared states relaxed and with the full k-points, the best other state lies 8.0 meV per U higher. The list leaves out further states, from +24 up.", "It is a half-metal, with its gap in the minority spin. DFT can miss strong correlation in the 5f bands of uranium, so the real states at the Fermi level may be quite different."]}}